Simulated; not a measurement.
{"formula": "TiBiH", "space_group": "P4/nmm", "property": "magnetic ground state among collinear orders", "method": {"name": "r²SCAN+rVV10", "program": "dft", "known_error": "On metals with no moment on V to Ni or in an f shell in our tests, it told rightly whether a magnet has a net moment or is an antiferromagnet in 4 of 7, gave moments to 7 of 18 that have no magnetic order, and made weak magnets' moments several times too large. Its competing phases and elements may have used any of our builds. Put on one zero, their energies agreed within 0.13 meV per atom in nine of ten, but about one magnetic run in fifty ended in another state."}, "notes": ["The moments are spins alone, and a site's is that within a sphere whose radius is about 0.4 of its atom's shortest bond.", "The values with spin–orbit coupling rest on a further run, with no atom moved and the spins started along c. All the others leave it out.", "The polarisation is averaged over about 0.1 eV."], "caution": "Some of these results are doubtful; see the notes after them.", "values": {"magnetic_order": "ferromagnetic", "kind_of_order_is_decided_in_this_method": false, "net_moment_μB_per_formula_unit": 0.12, "magnetisation_T": 0.028, "site_moments_μB": {"Ti": 0.08}, "spin_polarisation_at_fermi_level_percent": 4, "with_spin_orbit": {"net_spin_moment_μB_per_formula_unit": 0.07}, "without_it_on_the_same_k_points": {"net_spin_moment_μB_per_formula_unit": 0.18}, "list_of_orders": [{"order": "parallel spins", "energy_meV_per_magnetic_atom": 0}, {"order": "no moments", "energy_meV_per_magnetic_atom": 0.8}]}, "structure": {"origin_choice": 2, "cell": {"a": 3.515, "c": 8.173}, "sites": [["Ti", "2c", 0.25, 0.25, 0.0878], ["Bi", "2c", 0.25, 0.25, 0.6963], ["H", "2a", 0.75, 0.25, 0]], "relaxed_in": "r²SCAN+rVV10", "starting_structure": "a calculated one from the Open Quantum Materials Database"}, "ground_state": {"method": "r²SCAN+rVV10", "program": "dft", "energy_above_hull_meV_per_atom": 5}, "notes_on_the_results": {"notes": ["By their coarse meshes of k-points, the list's energies can be several meV off.", "The magnetic order is undecided, since the lowest states are too close to rank with confidence. The values are for one of them. DFT often gives a metal weak moments that the real one lacks, so this one's may not be real.", "No state is clearly lower than this one, of those found from seven collinear starts. The list's distances and energies, per Ti, are from rougher runs with fewer k-points, on the structure relaxed from parallel spins. With the two compared states relaxed and with the full k-points, the best other state lies 1.3 meV per Ti higher. One rougher run, whose opposed spins are slight within the atomic spheres, ended 1.0 meV per Ti above parallel spins, and isn't counted among the other states.", "Its states at the Fermi level have no value with spin–orbit coupling, since the ground state and the further runs with it and without it don't all have the same net moment, which may or may not be the coupling's doing."]}}